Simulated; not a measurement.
{"formula": "K2CaNpTe4", "space_group": "P2/m", "property": "Mössbauer parameters", "of": {"nucleus": "237Np"}, "method": {"name": "r²SCAN+rVV10", "program": "dft", "known_error": "In our tests its isomer shifts missed 6 measured ones by 6 mm/s on average, of a range of 92."}, "notes": ["The parameters are for atoms at rest. They are calculated with harder PAW data than usual. Velocities are for the γ ray of 59.54 keV. The coupling is eQVzz, for the ground level's tabulated quadrupole moment Q of +3886 mb (Stone, IAEA, INDC(NDS)-0833, 2021).", "The isomer shift is against NpAl₂, from the density at the nucleus by a straight line that is fitted to the measured shifts of 6 sites. So few sites, of which only one is in a metal, make the known error itself unsure. The one of Np(VI) was missed by 16 mm/s when it was left out of the fit. We haven't compared this nucleus's calculated couplings with measured ones.", "Spin–orbit coupling is left out, which can move the gradients at and beside Np and Te. In our tests it moved some heavy elements' by next to nothing, and Bi's in Bi₂Se₃ by over half.", "The gradients are those of the magnetic state, whose order, uneven filling of the orbitals or slight distortion can give a site a gradient or an asymmetry that the structure's symmetry forbids.", "The remaining notes are on the crystal's structure and ground state.", "A partly filled 5f shell has several states in r²SCAN, and a calculation can end in one that is up to 0.1 eV per atom above the lowest, with another gap and another ranking of the magnetic orders.", "The ground state's moments on neptunium are the spins alone, without the orbital moments that spin–orbit coupling brings. The real moments on neptunium, and their order, may be quite different, or they may vanish.", "With moments on an open 5f shell, the gap in r²SCAN+rVV10 was typically one to two thirds of HSE06's in our tests, both without spin–orbit coupling, which may narrow them.", "With spin–orbit coupling a gap in r²SCAN+rVV10 is usually too narrow, so it needn't be nearer the real one than the gap without.", "r²SCAN+rVV10 can choose the wrong magnetic order, or give one to a crystal that really has none."], "caution": "The crystal's structure or ground state is in some doubt; see the notes after the results.", "values": {"sites": {"Np": {"isomer_shift_mm_per_s": 5, "quadrupole_coupling_mm_per_s": null}}}, "structure": {"cell": {"a": 7.827, "b": 4.556, "c": 8.465, "beta": 107.81}, "sites": [["K", "1a", 0, 0, 0], ["K", "1e", 0.5, 0.5, 0], ["Ca", "1f", 0, 0.5, 0.5], ["Np", "1g", 0.5, 0, 0.5], ["Te", "2m", 0.2502, 0, 0.712], ["Te", "2n", 0.2712, 0.5, 0.2883]], "relaxed_in": "r²SCAN+rVV10", "starting_structure": "a calculated one from the Alexandria database"}, "ground_state": {"method": "r²SCAN+rVV10", "program": "dft", "energy_above_hull_meV_per_atom": 16, "magnetic_order": "antiferromagnetic"}, "notes_on_the_results": {"notes": ["At Np the calculation gives a quadrupole coupling eQVzz of +11.50 mm/s, from Vzz = +5.88 at 84° to its shortest bond (to Te) and η = 0.82, with Vzz in 10²¹ V/m².", "No quadrupole coupling is given as a value, since the f shell may be partly filled, and this calculation can't be relied on for which of its orbitals are filled.", "No hyperfine field is given, since at Np it usually comes mostly from the 5f electrons' orbital moment, which needs spin–orbit coupling.", "The remaining notes are on the crystal's structure and ground state.", "The ground state's band edges weren't searched for again with spin–orbit coupling, so its gap with that may be too wide."]}, "run_times": {"this_property": ["r²SCAN+rVV10 single point with electric field gradients (32 atoms, 40 k-points, spin-polarised, 800 eV cutoff): 22 min on 32 vCPUs (Intel Xeon)."]}}